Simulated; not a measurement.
{"material": "amorphous SiO₂/largely crystalline HfO₂ with an oxide layer of 75% Tc and 25% Nb", "family": "dipole layers between amorphous silica and largely crystalline hafnia", "design": {"dopant": "Nb", "codopant": "Tc", "share": 75}, "added_cations_1e14_per_cm2": {"Nb": 1.81, "Tc": 5.44}, "method": "Learned potentials made this structure. NEP89 quenched the two films, and PET-MAD relaxed them, and then, with every mass set to 25 u, melted the middle of the stack at 5000 K, held it at 3200 K for 4.5 ps, cooled it to 1400 K in 9 ps and then to 100 K, and relaxed it. r²SCAN at 500 eV (PAW, Γ point, dipole correction) then relaxed it for up to 12 steps, towards 0.12 eV/Å. Atoms tagged 0 stayed where the potentials put them, and those tagged 2 moved as one body. The undoped stacks' and crystalline oxides' values were calculated beforehand in the DFT code, with the same PAW files. A threshold shift is the vacuum step of a blank, which is the same stack with a layer of HfO₂, less this stack's. In trials with Tc alone, no chain of bonds joined the silica to the hafnia in 8 of 11 cells. The shift of such a cell is that of two separate faces with the oxide between them, and not of a bonded gate stack.", "check_against_measurements": "This method missed its check: for six elements, differences between mean shifts were 0.32 V off, where 0.25 was allowed and predicting no change gives 0.44. That supports a large change's direction, and not its size. The other quantities are unchecked. No measured shift was compared for Nb. No measured shift was compared for Tc.", "limits": "There is no silicon channel, gate metal or fixed charge, and the layer was put at the interface by hand. The potentials have no explicit long-range electrostatics. PET-MAD's energies favour large dipoles more than r²SCAN's do, so it probably exaggerates differences between layers. The slab's free faces can set its gap. The melt's height is fixed by an assumed volume for each oxide, which the added thickness mostly repeats.", "note": "This is one small glass. Its step scatters from glass to glass by 0.6 to 1.2 V, depending on the layer, so only the mean of many is a prediction. A state's shares are as the DFT code divides it among the atoms, and another division would give other shares.", "zero_of_the_shifts": "The blank only adds HfO₂ to HfO₂, which should shift nothing, yet its vacuum step lies 0.26 ± 0.05 V from that of the stack with no layer, for an unknown cause. So the zero of these shifts is unsure by about that much, and those from the blank were mostly more negative than the measured ones.", "r2SCAN": {"vacuum_step_hafnia_less_silica_eV": -2.105, "slab_gap_eV": 2.02, "highest_filled_state_shares": {"O": 0.97, "Si": 0.03, "Hf": 0.0, "Nb": 0.0, "Tc": 0.0}, "lowest_empty_state_shares": {"O": 0.49, "Si": 0.0, "Hf": 0.02, "Nb": 0.0, "Tc": 0.49}, "threshold_shift_V": 0.767, "largest_force_left_eV_per_angstrom": 0.502, "dopants": {"Nb": {"effective_coordination_number": 4.2, "oxygen_bond_angstrom": 1.901, "share_of_its_oxygens_on_Si": 0.0, "share_of_its_oxygens_on_Hf": 0.82}, "Tc": {"effective_coordination_number": 3.89, "oxygen_bond_angstrom": 1.713, "share_of_its_oxygens_on_Si": 0.0, "share_of_its_oxygens_on_Hf": 0.42}}, "Si_O_Si_bridges": 48, "oxygens_on_one_Si": 0, "O_O_bonds": 0}, "structure_from_the_learned_potentials": {"cell_angstrom": [10.5, 10.5, 32.0], "elements": "O Si O O O O Si O O O Si O O O Si O O Si O Si O Si O O O Si O Si Si O Si Si O O O O Si O O O O O Si O O O O O Si Si Si Si O O O O O O O O Si O O Si Si Si O O Si O Si O Hf O O O Hf Hf Hf O O O Hf Hf O O O Hf Hf O O Hf O O O O Hf O O Hf Hf Hf O O O O O O Hf O Hf O O O O O Hf O Hf Hf O Hf O Hf O O O O O O Hf O Hf O O O O O Hf Hf O O O O O O O O O Nb O Tc O O O O O O O O O O Nb O O Tc Tc O O Tc O Tc Tc O O O O O", "tags": "1010111101100101101110101000101111011100001000010010101001000001011011002222222111221221121211111221122211222111212121212121212122112212121112111111111111111111111111111111111111", "positions_angstrom": [[7.3, 2.105, 13.321], [9.276, 6.598, 8.818], [1.541, 10.262, 10.6], [2.996, 5.014, 5.101], [8.332, 2.586, 10.857], [8.928, 8.319, 11.89], [10.428, 4.802, 12.464], [10.14, 0.096, 12.539], [1.563, 6.036, 6.832], [8.604, 6.287, 10.236], [0.959, 0.694, 11.824], [9.256, 2.443, 7.385], [2.486, 1.594, 8.825], [7.445, 10.102, 12.967], [8.118, 1.306, 7.274], [8.561, 10.478, 10.531], [4.274, 5.365, 12.207], [5.619, 5.34, 8.372], [3.742, 1.055, 11.006], [2.856, 0.376, 9.848], [9.432, 3.607, 13.001], [3.418, 9.474, 7.355], [3.532, 2.994, 12.871], [8.483, 7.932, 8.299], [4.904, 0.768, 13.328], [4.455, 5.193, 5.804], [5.246, 6.572, 5.441], [1.819, 4.564, 6.168], [6.429, 0.858, 12.76], [4.248, 5.209, 7.461], [3.584, 1.401, 12.583], [1.027, 3.508, 10.231], [0.962, 0.836, 17.403], [0.037, 4.618, 10.864], [0.328, 7.123, 8.764], [6.762, 6.71, 11.99], [8.768, 9.881, 12.025], [2.536, 4.025, 10.629], [0.644, 3.569, 8.672], [4.739, 2.2, 7.518], [10.146, 8.079, 6.39], [4.772, 8.794, 6.779], [8.392, 6.83, 11.744], [6.522, 4.073, 7.852], [7.016, 1.912, 6.24], [3.622, 9.763, 8.957], [6.17, 6.789, 7.899], [6.283, 1.054, 11.141], [5.922, 2.996, 6.762], [5.887, 7.631, 6.526], [7.618, 1.259, 10.25], [8.675, 8.676, 6.874], [2.12, 0.795, 12.983], [8.685, 10.321, 6.922], [0.756, 2.136, 11.082], [0.257, 4.085, 6.065], [2.465, 3.141, 6.689], [9.47, 6.083, 12.722], [2.119, 8.528, 7.208], [7.323, 1.287, 8.689], [10.026, 3.853, 7.518], [3.101, 0.407, 6.622], [5.366, 3.873, 5.502], [5.803, 5.428, 11.578], [0.922, 7.451, 7.271], [7.99, 3.196, 12.346], [6.781, 4.238, 12.062], [9.201, 5.213, 7.919], [2.964, 4.357, 12.18], [5.522, 5.342, 9.971], [3.167, 1.871, 7.37], [7.318, 8.254, 6.036], [9.581, 2.406, 25.37], [8.226, 9.41, 26.83], [2.975, 5.906, 26.84], [8.226, 5.906, 26.832], [9.594, 5.905, 25.363], [6.924, 4.154, 26.469], [9.593, 9.407, 25.361], [9.324, 5.787, 23.243], [9.642, 7.646, 21.437], [9.382, 9.381, 23.286], [1.679, 7.656, 26.47], [6.931, 7.657, 26.461], [4.083, 7.413, 20.99], [8.167, 0.67, 24.88], [5.776, 2.408, 26.898], [7.837, 4.115, 22.761], [8.018, 7.736, 22.754], [2.917, 4.148, 24.889], [7.236, 6.486, 17.005], [1.671, 0.658, 26.477], [4.206, 4.142, 21.294], [4.104, 9.359, 23.265], [1.604, 9.402, 23.056], [9.729, 6.147, 15.794], [10.354, 2.317, 21.332], [0.523, 2.406, 26.899], [5.446, 4.154, 25.085], [2.835, 1.358, 18.176], [2.84, 4.276, 22.792], [4.341, 5.906, 25.367], [0.198, 4.154, 25.087], [5.786, 5.911, 26.89], [5.635, 6.304, 19.102], [9.317, 2.474, 23.184], [2.93, 7.658, 24.886], [5.445, 0.66, 25.085], [4.329, 2.408, 25.376], [4.129, 5.956, 23.179], [7.828, 0.607, 22.826], [3.374, 5.136, 18.564], [5.787, 9.405, 26.891], [1.352, 0.932, 21.569], [5.456, 7.658, 25.073], [6.659, 4.294, 20.875], [6.924, 0.659, 26.469], [1.628, 6.12, 22.751], [4.341, 9.408, 25.369], [0.163, 9.522, 21.627], [2.967, 2.409, 26.858], [2.868, 7.792, 22.714], [8.168, 4.147, 24.881], [0.043, 5.796, 21.601], [0.534, 5.91, 26.894], [9.147, 4.221, 21.191], [2.975, 9.409, 26.841], [1.733, 2.963, 19.014], [0.197, 0.661, 25.086], [2.916, 0.67, 24.891], [5.392, 5.875, 21.44], [4.948, 4.933, 15.733], [1.673, 4.153, 26.476], [8.218, 2.408, 26.849], [4.624, 0.885, 21.54], [0.208, 7.657, 25.077], [6.998, 7.303, 20.911], [8.181, 7.658, 24.876], [3.023, 0.535, 22.763], [8.06, 3.573, 19.323], [6.727, 2.346, 22.644], [0.533, 9.404, 26.893], [4.297, 2.162, 19.286], [6.439, 9.778, 16.259], [6.928, 1.973, 19.896], [0.75, 5.555, 19.63], [9.663, 2.48, 19.496], [8.704, 3.991, 17.307], [2.221, 7.571, 18.17], [3.04, 8.352, 19.469], [8.639, 0.63, 17.674], [8.326, 5.353, 16.236], [4.349, 8.186, 15.572], [1.204, 4.752, 16.934], [3.818, 0.23, 16.708], [8.472, 5.786, 19.197], [6.783, 5.92, 22.936], [7.668, 8.532, 18.573], [1.53, 4.813, 12.937], [3.477, 2.882, 16.869], [3.572, 2.443, 23.298], [10.374, 9.686, 19.451], [5.351, 2.412, 20.786], [4.849, 8.688, 18.319], [2.846, 10.216, 19.302], [5.118, 3.533, 16.636], [1.764, 4.651, 18.501], [1.72, 8.207, 20.914], [7.591, 4.795, 14.836], [7.221, 7.012, 19.121], [10.033, 9.013, 16.763], [10.084, 10.296, 17.834], [4.886, 9.322, 16.674], [6.167, 3.846, 18.012], [6.92, 9.385, 22.654], [1.156, 3.825, 21.841], [5.921, 2.397, 15.712], [9.213, 0.55, 21.4]]}, "structure_after_r2SCAN": {"cell_angstrom": [10.5, 10.5, 32.0], "elements": "O Si O O O O Si O O O Si O O O Si O O Si O Si O Si O O O Si O Si Si O Si Si O O O O Si O O O O O Si O O O O O Si Si Si Si O O O O O O O O Si O O Si Si Si O O Si O Si O Hf O O O Hf Hf Hf O O O Hf Hf O O O Hf Hf O O Hf O O O O Hf O O Hf Hf Hf O O O O O O Hf O Hf O O O O O Hf O Hf Hf O Hf O Hf O O O O O O Hf O Hf O O O O O Hf Hf O O O O O O O O O Nb O Tc O O O O O O O O O O Nb O O Tc Tc O O Tc O Tc Tc O O O O O", "tags": "1010111101100101101110101000101111011100001000010010101001000001011011002222222111221221121211111221122211222111212121212121212122112212121112111111111111111111111111111111111111", "positions_angstrom": [[7.237, 2.132, 13.36], [9.276, 6.598, 8.818], [1.525, 10.261, 10.588], [2.996, 5.014, 5.101], [8.317, 2.562, 10.891], [8.896, 8.319, 11.923], [10.386, 4.793, 12.468], [10.119, 0.093, 12.529], [1.563, 6.036, 6.832], [8.597, 6.302, 10.236], [0.942, 0.683, 11.815], [9.256, 2.443, 7.385], [2.486, 1.594, 8.825], [7.428, 10.133, 12.984], [8.118, 1.306, 7.274], [8.519, 10.457, 10.535], [4.248, 5.36, 12.207], [5.619, 5.34, 8.372], [3.728, 1.044, 11.006], [2.846, 0.372, 9.842], [9.379, 3.62, 13.041], [3.418, 9.474, 7.355], [3.478, 2.994, 12.846], [8.483, 7.932, 8.299], [4.871, 0.789, 13.341], [4.455, 5.193, 5.804], [5.246, 6.572, 5.441], [1.819, 4.564, 6.168], [6.395, 0.876, 12.772], [4.248, 5.209, 7.461], [3.555, 1.401, 12.574], [1.001, 3.503, 10.235], [0.033, 1.836, 17.522], [-0.014, 4.588, 10.872], [0.328, 7.123, 8.764], [6.73, 6.716, 11.973], [8.739, 9.882, 12.035], [2.502, 4.042, 10.617], [0.644, 3.569, 8.672], [4.739, 2.2, 7.518], [10.146, 8.079, 6.39], [4.772, 8.794, 6.779], [8.36, 6.833, 11.74], [6.522, 4.073, 7.852], [7.016, 1.912, 6.24], [3.622, 9.763, 8.957], [6.17, 6.789, 7.899], [6.261, 1.068, 11.154], [5.922, 2.996, 6.762], [5.887, 7.631, 6.526], [7.596, 1.252, 10.256], [8.675, 8.676, 6.874], [2.1, 0.781, 12.977], [8.685, 10.321, 6.922], [0.744, 2.132, 11.087], [0.257, 4.085, 6.065], [2.465, 3.141, 6.689], [9.429, 6.074, 12.714], [2.119, 8.528, 7.208], [7.323, 1.287, 8.689], [10.026, 3.853, 7.518], [3.101, 0.407, 6.622], [5.366, 3.873, 5.502], [5.776, 5.43, 11.573], [0.922, 7.451, 7.271], [7.952, 3.195, 12.364], [6.76, 4.246, 12.062], [9.201, 5.213, 7.919], [2.929, 4.364, 12.164], [5.5, 5.334, 9.97], [3.167, 1.871, 7.37], [7.318, 8.254, 6.036], [8.38, 3.184, 25.538], [7.025, 10.188, 26.999], [1.774, 6.684, 27.009], [7.024, 6.684, 27.0], [8.392, 6.683, 25.532], [5.723, 4.931, 26.638], [8.392, 10.185, 25.53], [8.181, 6.557, 23.367], [8.557, 8.426, 21.562], [8.201, 10.141, 23.45], [0.478, 8.434, 26.638], [5.729, 8.434, 26.63], [3.087, 8.254, 21.165], [6.966, 1.448, 25.048], [4.575, 3.186, 27.066], [6.704, 4.875, 22.913], [6.902, 8.501, 22.879], [1.716, 4.926, 25.057], [7.039, 7.309, 16.968], [0.47, 1.436, 26.646], [3.148, 4.859, 21.618], [2.961, 10.155, 23.431], [0.418, 10.157, 23.298], [9.357, 6.505, 15.614], [9.237, 3.064, 21.545], [-0.678, 3.184, 27.068], [4.245, 4.932, 25.254], [1.948, 2.337, 18.181], [1.686, 5.055, 22.978], [3.14, 6.684, 25.536], [-1.004, 4.932, 25.255], [4.584, 6.689, 27.058], [4.939, 7.267, 18.472], [8.159, 3.254, 23.376], [1.728, 8.436, 25.054], [4.244, 1.438, 25.254], [3.128, 3.186, 25.545], [2.96, 6.753, 23.354], [6.681, 1.343, 22.978], [2.669, 6.098, 19.342], [4.585, 10.183, 27.06], [0.236, 1.707, 21.774], [4.255, 8.436, 25.242], [5.534, 5.106, 20.977], [5.723, 1.437, 26.637], [0.497, 6.935, 22.79], [3.139, 10.186, 25.538], [-0.933, 10.311, 21.802], [1.766, 3.187, 27.026], [1.745, 8.605, 22.876], [6.967, 4.925, 25.05], [-1.097, 6.523, 21.696], [-0.667, 6.688, 27.062], [8.029, 4.918, 21.35], [1.774, 10.187, 27.01], [0.863, 4.074, 18.875], [-1.004, 1.438, 25.255], [1.715, 1.448, 25.059], [4.24, 6.623, 21.648], [4.315, 5.783, 15.686], [0.471, 4.931, 26.645], [7.016, 3.186, 27.017], [3.473, 1.707, 21.667], [-0.993, 8.435, 25.245], [5.849, 7.993, 20.909], [6.98, 8.436, 25.044], [1.895, 1.33, 22.923], [7.11, 4.294, 19.408], [5.602, 3.119, 22.805], [-0.668, 10.182, 27.061], [3.297, 3.118, 19.414], [5.605, 10.436, 16.409], [5.922, 2.765, 20.089], [-0.161, 6.503, 19.793], [8.709, 3.199, 19.672], [8.169, 4.801, 17.578], [1.433, 8.425, 18.466], [2.166, 9.372, 19.7], [7.716, 1.483, 17.748], [7.902, 5.973, 16.273], [3.338, 9.006, 15.98], [0.994, 6.174, 17.139], [3.09, 1.17, 16.863], [7.523, 6.479, 19.424], [5.64, 6.715, 23.087], [6.976, 9.271, 18.723], [1.494, 4.81, 12.928], [2.823, 3.819, 16.905], [2.385, 3.212, 23.498], [9.432, 10.642, 19.603], [4.318, 3.216, 20.946], [4.016, 9.712, 18.64], [1.871, 11.198, 19.321], [4.464, 4.323, 16.48], [1.104, 5.808, 18.751], [0.79, 9.261, 21.083], [6.981, 5.262, 15.046], [6.368, 7.778, 19.179], [9.272, 9.937, 16.933], [9.201, 11.239, 17.974], [4.045, 10.177, 16.933], [5.507, 4.469, 17.902], [5.782, 10.12, 22.714], [0.036, 4.605, 21.981], [5.093, 3.166, 15.462], [8.098, 1.313, 21.595]]}, "run_times": ["melt and quench of 2 cells with the learned potential PET-MAD, 64 runs (178 atoms): 2,289 to 5,426 s each on 4 vCPUs (AMD EPYC, Intel Xeon).", "r²SCAN relaxation, 127 runs (178 atoms): 216 to 880 s each on 16 vCPUs (AMD EPYC, Intel Xeon).", "HSE06 single point, 4 runs (178 atoms): 954 to 1,669 s each on 16 vCPUs (AMD EPYC, Intel Xeon)."]}